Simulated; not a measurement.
{"formula": "Am5S6", "space_group": "C2/m", "property": "relaxed structure and formation energy", "method": {"name": "r²SCAN+rVV10", "program": "dft", "known_error": "On compounds of Pa to Cm in our tests, with or without rVV10, it missed over 50 measured formation enthalpies by 0.07 to 0.08 eV per atom and 147 volumes by 2.2% on average."}, "notes": ["DFT took every step of the relaxation. No distortion of lower symmetry was looked for, except any that an order of spins or orbitals brings, so the crystal may be unstable against one.", "The values with spin–orbit coupling rest on a further run, with no atom moved and the spins started along c. All the others leave it out. With Pa to Cm we haven't tested the coupling's effect on the formation energy against measurement, and it can differ much between functionals and between programs.", "The hull is built from a list of measured and predicted phases of these elements, in the same method. Most of those were relaxed by a learned potential and then loosely by DFT, which in a few left the potential's cell as it was.", "In our tests the cohesive energies of Th to Cm missed by up to 1 eV per atom.", "The density takes Am's mass number as 243.", "The states at the Fermi level are averaged over about 0.1 eV.", "A label such as Am1 counts that element's sites, in the structure's order.", "Our list of phases has no other structure of this formula, so none was compared.", "Nearly all the compounds of Am from which the hull is built are copies of like elements' compounds, so a missing competing phase is likelier than usual.", "A partly filled 5f shell has several states in r²SCAN, and a calculation can end in one that is up to 0.1 eV per atom above the lowest, with another gap and another ranking of the magnetic orders. In our tests, r²SCAN's volumes for metals with moments on americium ran from 4 to 15% too large. In our tests against measurement, r²SCAN bound trivalent americium too weakly, by about 0.8 eV for each Am atom, and tetravalent by 0.4. So it can make americium divalent where it really isn't.", "The moments on americium are the spins alone, without the orbital moment. In trivalent americium, the usual kind, the orbital moment cancels the spin, so americium may really have no moment.", "Americium has no stable isotope, so this crystal is radioactive.", "DFT can miss strong correlation in the 5f bands of americium, so the real states at the Fermi level may be quite different.", "r²SCAN+rVV10 can give a metal moments that are too large, or that the real one lacks, and can choose the wrong order."], "values": {"formation_energy_eV_per_atom": -2.199, "energy_above_hull_meV_per_atom": 28, "cohesive_energy_eV_per_atom": 5.07, "band_gap_eV": 0.0, "states_at_fermi_level_per_eV_per_atom": 0.73, "unenhanced_sommerfeld_coefficient_mJ_per_K2_per_mol_of_atoms": 1.72, "density_g_per_cm3": 8.33, "volume_Å3_per_atom": 25.51, "magnetic_order": "ferromagnetic", "kind_of_order_is_decided_in_this_method": true, "net_moment_μB_per_formula_unit": 33.0, "formation_energy_with_spin_orbit_eV_per_atom": -2.206, "band_gap_with_spin_orbit_eV": 0.0, "states_at_fermi_level_with_spin_orbit_per_eV_per_atom": 0.76, "dimensions_of_bonding": 3, "is_polar": false, "nearest_neighbours_Å": {"Am–S": 2.78}, "neighbours": {"Am1": "6 S (2 at 2.78 and 4 at 2.87 Å) [AmS₆ octahedron, angles 86 to 94°]", "Am2": "6 S (2 at 2.81, 2 at 2.84 and 2 at 2.87 Å) [AmS₆ octahedron, angles 87 to 95°]", "Am3": "6 S (4 at 2.84 and 2 at 2.85 Å) [AmS₆ octahedron, angles 88 to 94°]", "S1": "5 Am (1 at 2.78, 2 at 2.84 and 2 at 2.85 Å)", "S2": "5 Am (1 at 2.81, 2 at 2.84 and 2 at 2.87 Å)"}, "shortest_distances_of_other_pairs_Å": {"Am–Am": 3.92}, "lowest_mixture_of_other_formulas": [{"formula": "Am3S4", "space_group": "I-43d", "share_of_atoms": 0.636, "formation_energy_eV_per_atom": -2.194, "structure_is_by_analogy": true}, {"formula": "AmS", "space_group": "Fm-3m", "share_of_atoms": 0.364, "formation_energy_eV_per_atom": -2.284, "structure_is_by_analogy": true}], "energy_above_that_mixture_meV_per_atom": 28}, "structure": {"cell": {"a": 7.024, "b": 12.129, "c": 6.982, "beta": 109.32}, "sites": [["Am", "2a", 0, 0, 0], ["Am", "4g", 0, 0.3385, 0], ["Am", "4h", 0, 0.168, 0.5], ["S", "4i", 0.2394, 0, 0.7534], ["S", "8j", 0.2412, 0.1727, 0.2435]], "relaxed_in": "r²SCAN+rVV10", "before_relaxation": {"source": "a guess, made by putting other elements into another crystal's structure, with its cell estimated from like compounds, by learned potentials and a fit to DFT's volumes", "space_group": "C2/m", "cell": {"a": 7.014, "b": 12.12, "c": 6.965, "beta": 109.48}, "sites": [["Am", "2a", 0, 0, 0], ["Am", "4g", 0, 0.3376, 0], ["Am", "4h", 0, 0.1657, 0.5], ["S", "4i", 0.2492, 0, 0.7459], ["S", "8j", 0.2485, 0.1675, 0.2479]]}}, "notes_on_the_results": {"notes": ["Through their 6 S, Am1 and Am2 each share edges with 10 Am, and corners with 4 Am (Am–S–Am 175 to 176°). Through its 6 S, Am3 shares edges with 9 Am, and corners with 6 Am (Am–S–Am 175 to 176°).", "The formation energy is relative to double hcp Am (antiferromagnetic in r²SCAN+rVV10, unlike the real metal) and orthorhombic S₈.", "The relaxed crystal is itself among the listed phases, one built by analogy with a form of Sm₅S₆."]}, "run_times": {"relaxation_and_ground_state": ["r²SCAN+rVV10 single point (11 atoms, 36 k-points, spin-polarised): 31 s on 4 vCPUs (AMD EPYC).", "r²SCAN+rVV10 single point, 31 runs (spin-polarised): from 18 s (11 atoms, 180 k-points, light settings) to 4.0 min (22 atoms, 96 k-points, light settings) on 16 vCPUs, summing to 36 min.", "r²SCAN+rVV10 relaxation, 2 runs (spin-polarised): 3.1 min (11 atoms, 135 k-points, 5 steps) and 4.2 min (22 atoms, 75 k-points, 6 steps) on 16 vCPUs.", "r²SCAN+rVV10 single point with band energies, 2 runs (11 atoms, 288 k-points, spin-polarised): 38 s (bands at 62 k-points) and 63 s (bands at 230 k-points) on 16 vCPUs (AMD EPYC).", "r²SCAN+rVV10 single point with density of states (11 atoms, 80 k-points, 640-point k-mesh for the density of states, spin-polarised): 27 s on 16 vCPUs (AMD EPYC).", "r²SCAN+rVV10+SOC single point with density of states (11 atoms, 80 k-points, 640-point k-mesh for the density of states): 13 min on 16 vCPUs (Intel Xeon).", "Together these used 16 vCPU-hours."]}}